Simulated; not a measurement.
{"formula": "Ca(OH)Cl", "space_group": "P6_3mc", "property": "doping limits", "method": {"name": "r²SCAN supercells of the charged native defects, at one k-point, corrected for their size, and set against HSE06's band edges", "program": "VASP 6.6.1, with our DFT code for the band edges and the permittivity, and pydefect 0.10.1 for the correction", "known_error": "Where two crystals' limits differed by 0.75 eV or more, the one with the lower value had reached the higher measured carrier density in 26 of 26 p-type pairs, mostly against three oxides, and 36 of 47 n-type ones, and in wide gaps the limits can be too hopeful by 0.7 eV or more."}, "notes": ["The limits are from vacancies of Ca, O, H and Cl; the vacancy of a whole OH ion; interstitial Ca, O, H and Cl; the antisites O on Ca, O on H, Cl on O, Cl on Ca, Cl on H, Ca on O, Ca on Cl, H on O, O on Cl and H on Ca. Net charges are in brackets, with any spin. With its electrons paired, each is taken at its usual charges, or, if it has none, at growing charges of both signs, up to one that is too great for it, and beyond 4 only as far as its ions' full charges lead. Unpaired electrons are tried where one of those states has a level for them. A listed state needn't be the defect's stable one anywhere in the gap, and at a high charge may include carriers that the host traps beside it. No molecular ion was calculated as an interstitial. The supercell has 56 atoms, and its images lie 10.2 Å apart. There, at one mean-value k-point, away from Γ, VASP relaxed 91 defect structures with PBEsol, and then, with r²SCAN, each defect's best at each charge that it held. A relaxation stops, often at its first step in the second functional, once it is predicted to gain under 4 meV more in the first or 8 meV in the second, and that gain is counted. One that runs out of steps may have up to 50 meV left. The size correction (after Kumagai and Oba) uses a static permittivity of 6.2 to 7.0 by axis.", "A limit is the Fermi level at which the first of these native defects costs nothing, and says nothing of whether a dopant dissolves or is shallow. The growth may be as rich in Cl as the element is at 0 K, and isn't limited by the hot gas.", "The remaining notes are on the crystal's structure and ground state.", "The gap in r²SCAN is typically 20 to 30% too narrow, by our tests."], "caution": "Some of these results are doubtful; see the notes after them.", "values": {"host_band_gap_eV": 6.89, "p_type_limit_above_valence_band_eV": 1.22, "n_type_limit_below_conduction_band_eV": 1.92, "growth_for_these_limits": "the best for each doping", "are_only_lower_bounds": true}, "structure": {"cell": {"a": 3.866, "c": 9.81}, "sites": [["Ca", "2b", "1/3", "2/3", 0], ["O", "2a", 0, 0, 0.0667], ["H", "2a", 0, 0, 0.1652], ["Cl", "2b", "1/3", "2/3", 0.3164]], "relaxed_in": "r²SCAN", "starting_structure": "a calculated one from the Materials Project"}, "ground_state": {"method": "r²SCAN", "program": "our DFT code", "energy_above_hull_meV_per_atom": 0, "magnetic_order": "none"}, "notes_on_the_results": {"notes": ["Aligned by the mean electrostatic potential, HSE06's valence-band top lies 0.62 eV below r²SCAN's, and its conduction-band bottom 0.17 eV above r²SCAN's, whose gap is 6.11 eV with the supercell's settings. The chemical potentials are bounded by the crystal's competing phases, calculated in our DFT code with r²SCAN at 0 K, and by H₂ and O₂ at 1000 K and 1 bar, with free energies from CODATA and the NIST-JANAF tables. Any lower form of its own formula is ignored.", "p-type limit: 1.22 eV, counted from the valence-band top into the gap. With the Fermi level there, the Cl vacancy (+) costs nothing. This is in the growth that favours p-type doping most, with chemical potentials, counted from the elements at 0 K, of −6.26 eV for Ca, −1.10 eV for O, −1.06 eV for H and −0.98 eV for Cl, in equilibrium with O₂ gas at 1000 K and 1 bar, solid CaCl₂ from the Materials Project and solid CaCl₂·H₂O (structure by analogy). The limit depends on how stable solid CaCl₂·H₂O really is, for which only a predicted structure was used.", "In that growth, with the Fermi level at the valence-band top, the formation energies, in the order in which the donors would pin it, are −1.22 eV for the Cl vacancy (+), −1.14 eV for the OH vacancy (+), −2.15 eV for interstitial Ca (2+), −1.52 eV for the O vacancy (2+), −2.23 eV for Ca on Cl (3+), −0.50 eV for interstitial H (+), 0.01 eV for Cl on O (+), 0.06 eV for Ca on O (3+, spin 1/2), 1.41 eV for Ca on Cl (2+, spin 1/2), 1.46 eV for Cl on H (2+), 2.41 eV for O on H (3+), 0.90 eV for interstitial Cl (+), 0.93 eV for H on O (+), 2.20 eV for O on H (2+, spin 1/2), 2.28 eV for Ca on O (2+), 4.21 eV for Cl on Ca (3+), 1.54 eV for O on H (+, spin 1), 3.22 eV for Cl on Ca (2+, spin 1/2), 1.85 eV for Cl on H (+, spin 1/2), 3.03 eV for the O vacancy (+, spin 1/2), 3.55 eV for Cl on Ca (+), 3.59 eV for interstitial Ca (+, spin 1/2), 6.29 eV for Ca on Cl (+) and 6.92 eV for Ca on O (+, spin 1/2). Where a defect costs more at a greater charge, by these energies it never takes that charge with the Fermi level in the gap. For O on Ca (2+), O on Ca (3+) and Ca on O (4+) there is only a rough estimate from PBEsol, by which each would pin the Fermi level later. Around the Cl vacancy (+), its 3 nearest H (at first 2.68 Å away) move about 0.05 Å outwards, and its 4 nearest Ca (at first 2.87 to 3.10 Å away) move about 0.2 Å outwards.", "n-type limit: 1.92 eV, counted from the conduction-band bottom into the gap. With the Fermi level there, the H vacancy (−) costs nothing. This is in the growth that favours n-type doping most, with chemical potentials, counted from the elements at 0 K, of −3.79 eV for Ca, −2.64 eV for O, −0.71 eV for H and −2.25 eV for Cl, in equilibrium with H₂ gas at 1000 K and 1 bar, solid CaO from the Materials Project and solid Ca₄OCl₆ from the Materials Project.", "In that growth, with the Fermi level at the conduction-band bottom, the formation energies, in the order in which the acceptors would pin it, are −1.92 eV for the H vacancy (−), −3.24 eV for the Ca vacancy (2−), −2.99 eV for interstitial O (2−), −1.44 eV for O on Cl (−), −3.88 eV for Cl on Ca (3−), −2.13 eV for Cl on H (2−), −3.16 eV for O on H (3−), −0.67 eV for interstitial Cl (−), −0.64 eV for H on Ca (−), −1.71 eV for O on Ca (3−, spin 1/2), −0.74 eV for O on H (2−, spin 1/2), −0.31 eV for interstitial H (−), −0.23 eV for Cl on Ca (2−, spin 1/2), 0.41 eV for O on Ca (2−), 0.31 eV for interstitial O (−, spin 1/2), 0.97 eV for O on H (−), 1.04 eV for Cl on H (−, spin 1/2), 1.94 eV for the Cl vacancy (−), 10.47 eV for Ca on Cl (4−, spin 1/2), 2.96 eV for Cl on Ca (−), 8.95 eV for Ca on Cl (3−, spin 1), 8.12 eV for Ca on Cl (2−, spin 1/2) and 8.15 eV for Ca on Cl (−). Where a defect costs more at a greater charge, by these energies it never takes that charge with the Fermi level in the gap. For the Ca vacancy (−), O on Ca (4−), Cl on H (4−), Ca on O (2−), Ca on O (4−), a lower form of Ca on Cl (−) and a lower form of Ca on Cl (3−, spin 1) there is only a rough estimate from PBEsol, by which each would pin the Fermi level later. Around the H vacancy (−), its nearest O (at first 0.97 Å away) moves about 0.25 Å outwards.", "HSE06 often falls short in a gap this wide. DD-RSH-CAM, a hybrid whose exact exchange follows the crystal's screening in r²SCAN, puts the band edges 8.9 eV apart, by our DFT code and without spin–orbit coupling. In oxides that is often 0.5 eV or more too wide. With its edges in place of HSE06's, the same defects would give a p-type limit of 2.60 eV and an n-type limit of 2.57 eV. In our tests on four oxides and nitrides, published n-type limits lay within about 0.2 eV of DD-RSH-CAM's, and three p-type ones between the two hybrids'.", "O on Ca (4+), Cl on H (4+) and Cl on H (3+) are left out, since each doesn't hold that charge here, and takes electrons from the valence band or from distant atoms. O on Ca (−) is left out, since it gave no energy, so a limit may in truth lie deeper in the gap. Whether a defect holds a charge was tested only in PBEsol or r²SCAN, so a state that is left out might be held with the Fermi level between r²SCAN's band edge and HSE06's. A hole or an electron in a wide orbital that is made of a band's own states is taken to move with that band's edge from r²SCAN to HSE06. The formation energies above include that change, which is 0.62 eV for O on H (2+, spin 1/2)."]}, "run_times": {"this_property": ["Our DFT code, r²SCAN single point (8 atoms, 108 k-points): 7 s on 4 vCPUs (Intel Xeon).", "Our DFT code, HSE06 single point with band energies (8 atoms, 50 k-points, bands at 1 k-point): 7 s on 16 vCPUs (AMD EPYC).", "Our DFT code, r²SCAN single point with band energies (8 atoms, 192 k-points, bands at 4 k-points): 8 s on 4 vCPUs (Intel Xeon).", "Our DFT code, r²SCAN DFPT Γ-point phonons, permittivity and Born charges with their ground state (8 atoms, 108 k-points, further k-points of its own for the field's response): 23 s on 4 vCPUs (AMD EPYC).", "pydefect, finite-size charge corrections, 140 runs: 1 to 3 s each on 4 vCPUs, summing to 4.8 min.", "Our DFT code, r²SCAN DFPT permittivity and Born charges with their ground state (8 atoms, 108 k-points, further k-points of its own for the field's response): 13 s on 4 vCPUs (AMD EPYC).", "Our DFT code, RPA@r²SCAN dielectric matrix at one q-point with its ground state (8 atoms, 4 k-points, 1,139 empty bands, 150 eV screening cutoff): 5 s on 16 vCPUs (AMD EPYC).", "Our DFT code, DD-RSH-CAM single point (8 atoms, 50 k-points): 16 s on 16 vCPUs (Intel Xeon).", "Our DFT code, DD-RSH-CAM's screened stand-in single point with band energies (8 atoms, 50 k-points, bands at 1 k-point): 9 s on 16 vCPUs (AMD EPYC).", "Its runs, timed or not, include those on the perfect crystal, and any on an element, but not those behind its hull of competing phases."]}}